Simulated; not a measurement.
{"formula": "Nd3NiAlS7", "space_group": "P6_3", "property": "surface energy and band edges", "of": {"face": "(1 0 -1 0)", "termination": "half a plane of Ni, with 2 S at 0.81 Å beneath it as cut"}, "method": {"name": "r²SCAN on a slab", "program": "our DFT code"}, "notes": ["The cut leaves half of one plane on each side, and a face that ends in a whole plane can have very different values.", "The cut breaks 9.8 Nd–S (2.84 to 3.08 Å) and 9.8 Ni–S (2.44 to 2.53 Å) bonds per nm², for the two new faces together.", "The slab is bare and stoichiometric. A learned potential (PET-OMat) chose its cut and starting positions, from which r²SCAN relaxed it.", "The remaining notes are on the crystal's structure and ground state.", "Nd is calculated as trivalent, with its 4f electrons held in the core, so their moment and levels are left out. Its PAW file is pslibrary's, regenerated with an added f projector that was set by agreement with VASP.", "r²SCAN can choose the wrong magnetic order, or give one to a crystal that really has none."], "caution": "Some of these results are doubtful; see the notes after them.", "structure": {"cell": {"a": 9.877, "c": 6.203}, "sites": [["Nd", "6c", 0.1538, 0.3759, 0], ["Ni", "2a", 0, 0, 0.3219], ["Al", "2b", "1/3", "2/3", 0.4237], ["S", "2b", "1/3", "2/3", 0.7821], ["S", "6c", 0.0952, 0.2264, 0.5834], ["S", "6c", 0.0943, 0.5709, 0.2787]], "relaxed_in": "r²SCAN", "starting_structure": "a calculated one from the Materials Project", "slab": {"atoms": 48, "thickness_A": 17.1, "surface_cell": {"a": 6.2, "b": 9.88, "gamma": 90.0}}}, "values": {"surface_energy_J_per_m2": null, "ionisation_energy_eV": null, "electron_affinity_eV": null}, "ground_state": {"method": "r²SCAN", "program": "our DFT code", "energy_above_hull_meV_per_atom": 0, "magnetic_order_without_4f_moments": "antiferromagnetic"}, "notes_on_the_results": {"notes": ["Those differ slightly, which adds to the error of any difference between the runs, and can by itself fail a check.", "More than 3.5 Å below the face, neighbouring atoms move 0.5 Å against each other as the slab relaxes, so it may no longer be a piece of this crystal. So its figures are unreliable, and none is given as a value.", "The remaining notes are on the crystal's structure and ground state.", "Without a U, the gap in r²SCAN of a compound with moments on an open d shell can be several times too narrow."], "on_the_method": {"known_error": "None applies, since it gives no value."}}, "run_times": {"this_property": ["The learned potential PET-OMat, first guess at the structure, which DFT may not use (24 atoms): 9 s on 4 vCPUs (Intel Xeon).", "The learned potential PET-OMat, screening and relaxations of candidate slabs, 5 runs: from 64 s (at most 96 atoms, 1 face) to 10 min (at most 96 atoms, 13 faces) on 16 vCPUs (AMD EPYC), summing to 20 min.", "Our DFT code, r²SCAN relaxation in a fixed cell, 4 runs (spin-polarised, cell with vacuum): from 71 s (48 atoms, 6 k-points, 6 steps) to 3.8 min (72 atoms, 12 k-points, 6 steps) on 16 vCPUs (AMD EPYC), summing to 9.4 min.", "Our DFT code, r²SCAN single point, 23 runs (spin-polarised): from 15 s (24 atoms, 36 k-points) to 22 min (96 atoms, 30 k-points, cell with vacuum) on 16 vCPUs (AMD EPYC), summing to 88 min.", "Our DFT code, r²SCAN single point (120 atoms, 25 k-points, spin-polarised, cell with vacuum): 13 min on 32 vCPUs (AMD EPYC).", "Our DFT code, r²SCAN single point with band energies, 3 runs (spin-polarised): from 16 s (24 atoms, 36 k-points, bands at 1 k-point) to 4.3 min (72 atoms, 36 k-points, bands at 6 k-points, cell with vacuum) on 16 vCPUs (AMD EPYC), summing to 8.6 min.", "Our DFT code, HSE06 single point with band energies (24 atoms, 36 k-points, bands at 2 k-points, spin-polarised): 17 min on 16 vCPUs (AMD EPYC).", "Our DFT code, HSE06 single point, unfinished (48 atoms, 6 k-points, spin-polarised, cell with vacuum): 6.7 h on 16 vCPUs (AMD EPYC).", "Our DFT code, HSE06 single point, unfinished (48 atoms, 9 k-points, spin-polarised, cell with vacuum): 5.0 h on 32 vCPUs (AMD EPYC).", "Our DFT code, r²SCAN single point, 2 runs (72 atoms, spin-polarised, cell with vacuum): 6.6 min (9 k-points) and 18 min (36 k-points) on 16 vCPUs (AMD EPYC).", "Our DFT code, r²SCAN relaxation in a fixed cell, 2 runs (spin-polarised, cell with vacuum): 11 min (48 atoms, 4 k-points, 6 steps) and 30 min (72 atoms, 9 k-points, 9 steps) on 16 vCPUs (AMD EPYC).", "Together these used 329 vCPU-hours.", "These runs were for 8 cuts of its faces together."]}}